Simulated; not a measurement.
{"material": "β-Ga₂O₃/β-Al₁.₅Ga₀.₅O₃ on β-Al₀.₅Ga₁.₅O₃(−201)", "family": "junctions of β-Ga₂O₃'s alloys", "design": {"substrate": "beta-Al0.5Ga1.5O3", "face": "-201", "first": "beta-Ga2O3", "second": "beta-Al1.5Ga0.5O3"}, "junction": "β-Ga₂O₃/β-Al₁.₅Ga₀.₅O₃ on β-Al₀.₅Ga₁.₅O₃(−201)", "structure": "β-gallia", "substrate": "β-Al₀.₅Ga₁.₅O₃", "face": "(−201)", "method": {"program": "dft", "version": "0.2.0 for most permittivities and relaxations of superlattices", "settings": "PAW at 520 eV. Each layer is relaxed in r²SCAN as a strained bulk crystal. Its band edges are those of a dielectric-dependent hybrid, which is PBE0 with its share of exact exchange set once to the inverse of the layer's electronic permittivity in r²SCAN. r²SCAN adds the shifts from a finer k-mesh and from spin–orbit coupling. The potentials at the atoms of an r²SCAN superlattice line up the two layers, whose middles are held while the interfaces relax, and the barriers are the mean of its two interfaces'."}, "check_against_measurements": {"summary": "The barrier for electrons was compared with 10 measured junctions of β-(Al,Ga)₂O₃ on β-Ga₂O₃ (Bhuiyan et al., 2020, 2021 and 2023; Wakabayashi et al., 2018), each a valence offset from photoemission plus measured gaps, with up to 52% Al, which was rounded to eighths. Its mean error was 0.07 eV in a value and 0.12 eV in a change between two junctions, but nine of the ten come from one laboratory and are uncertain by 0.15 to 0.2 eV, and four are on (100), which isn't offered here since its calculated value depends by up to 0.2 eV on where the alloy's cell is cut. The barrier for holes, on which the type of alignment rests, failed its check, and the face's effect, alloys with In or more Al, other substrates and the gaps are unchecked.", "properties": {"barrier for electrons": {"bar": "met", "least_change_taken_as_resolved": "0.2 eV"}}, "failed": {"barrier for holes": "an error in a change of 0.133 eV, against a bar of 0.06 and 0.125 for predicting no change"}}, "warnings": "An alloy is one small ordered cell, the interfaces are undoped, and the atoms don't vibrate. Whether a layer could be grown, or would relax its strain, separate or take another structure, is untested.", "definitions": "The barrier for electrons is the second layer's conduction edge less the first's, and that for holes is the first's valence edge less the second's. Of the four methods, the last is the result, and the only one that the check against measurements speaks of. The substrate only sets the lattice in the plane. Strain is positive under tension, against a lattice that in an alloy is interpolated linearly between calculated ones.", "barriers_from_the_first_layer_into_the_second_eV": {"r²SCAN": {"electrons": 1.133, "holes": 0.024}, "HSE06": {"electrons": 1.05, "holes": 0.061}, "dielectric-dependent hybrid": {"electrons": 1.236, "holes": 0.393}, "that hybrid with spin–orbit coupling": {"electrons": 1.236, "holes": 0.392}}, "calculated_alignment": "straddling (type I)", "layers": [{"material": "β-Ga₂O₃", "is_an_ordered_model_of_an_alloy": false, "strains_along_the_cell_vectors_in_the_plane_percent": [-0.94, -1.05], "principal_strains_in_the_plane_percent": [-1.05, -0.94], "strain_along_the_growth_percent": 0.78, "mean_bonds_A": {"Ga–O": 1.989, "Ga–O in tetrahedra": 1.839}, "electronic_permittivity_r2scan": 3.75, "share_of_exact_exchange": 0.266, "orbitals_of_the_edges_r2scan": {"valence": {"O 2p": 0.987, "Ga 3d": 0.007}, "conduction": {"O 2s": 0.321, "O 2p": 0.009, "Ga 4s": 0.655, "Ga 4p": 0.015}}, "gap_eV": {"r²SCAN": 3.104, "HSE06": 4.267, "dielectric-dependent hybrid": 5.163, "that hybrid with spin–orbit coupling": 5.163}, "structure_before_relaxing_A": {"symbols": ["O", "O", "O", "O", "O", "O", "O", "O", "O", "O", "O", "O", "Ga", "Ga", "Ga", "Ga", "Ga", "Ga", "Ga", "Ga"], "cell": [[14.598322, 0.0, 0.0], [0.0, 3.007, 0.0], [3.447268, 0.0, 4.718969]], "positions": [[3.273567, 0.0, 1.024016], [10.572728, 1.5035, 1.024016], [12.947998, 0.0, 1.038173], [5.648837, 1.5035, 1.038173], [8.154294, 0.0, 1.250527], [15.453455, 1.5035, 1.250527], [9.891296, 0.0, 3.468442], [2.592135, 1.5035, 3.468442], [5.097592, 0.0, 3.680796], [12.396753, 1.5035, 3.680796], [14.772023, 0.0, 3.694953], [7.472862, 1.5035, 3.694953], [4.984113, 0.0, 0.028314], [12.283274, 1.5035, 0.028314], [13.061476, 0.0, 4.690655], [5.762315, 1.5035, 4.690655], [14.611671, 0.0, 1.816803], [7.31251, 1.5035, 1.816803], [3.433919, 0.0, 2.902166], [10.73308, 1.5035, 2.902166]]}, "structure_after_relaxing_A": {"symbols": ["O", "O", "O", "O", "O", "O", "O", "O", "O", "O", "O", "O", "Ga", "Ga", "Ga", "Ga", "Ga", "Ga", "Ga", "Ga"], "cell": [[14.598322, 0.0, 0.0], [0.0, 3.007, 0.0], [3.398147, 0.0, 4.727238]], "positions": [[3.260179, 0.0, 1.021296], [10.55934, 1.5035, 1.021296], [12.935562, -0.0, 1.048458], [5.636401, 1.5035, 1.048458], [8.139055, -0.0, 1.249343], [15.438216, 1.5035, 1.249343], [9.857414, 0.0, 3.477895], [2.558253, 1.5035, 3.477895], [5.060907, 0.0, 3.67878], [12.360068, 1.5035, 3.67878], [14.73629, 0.0, 3.705942], [7.437129, 1.5035, 3.705942], [4.998189, 0.0, 0.011187], [12.29735, 1.5035, 0.011187], [12.99828, 0.0, 4.716051], [5.699119, 1.5035, 4.716051], [14.580977, 0.0, 1.84871], [7.281816, 1.5035, 1.84871], [3.415491, -0.0, 2.878528], [10.714652, 1.5035, 2.878528]]}}, {"material": "β-Al₁.₅Ga₀.₅O₃", "is_an_ordered_model_of_an_alloy": true, "strains_along_the_cell_vectors_in_the_plane_percent": [1.91, 2.21], "principal_strains_in_the_plane_percent": [1.91, 2.21], "strain_along_the_growth_percent": -1.3, "mean_bonds_A": {"Al–O": 1.952, "Al–O in tetrahedra": 1.783, "Ga–O in tetrahedra": 1.849}, "electronic_permittivity_r2scan": 3.18, "share_of_exact_exchange": 0.314, "orbitals_of_the_edges_r2scan": {"valence": {"O 2p": 0.976, "Al 3p": 0.011}, "conduction": {"O 2s": 0.3, "O 2p": 0.08, "Al 3s": 0.277, "Al 3p": 0.014, "Ga 4s": 0.328}}, "gap_eV": {"r²SCAN": 4.261, "HSE06": 5.378, "dielectric-dependent hybrid": 6.791, "that hybrid with spin–orbit coupling": 6.791}, "structure_before_relaxing_A": {"symbols": ["O", "O", "O", "O", "O", "O", "O", "O", "O", "O", "O", "O", "Al", "Al", "Al", "Al", "Al", "Ga", "Al", "Ga"], "cell": [[14.598322, 0.0, 0.0], [0.0, 3.007, 0.0], [3.303268, 0.0, 4.519707]], "positions": [[3.242319, 0.0, 0.980777], [10.54148, 1.5035, 0.980777], [12.916318, 0.0, 0.994336], [5.617157, 1.5035, 0.994336], [8.116134, 0.0, 1.197722], [15.415295, 1.5035, 1.197722], [9.785456, 0.0, 3.321985], [2.486295, 1.5035, 3.321985], [4.985272, 0.0, 3.525372], [12.284433, 1.5035, 3.525372], [14.659271, 0.0, 3.538931], [7.36011, 1.5035, 3.538931], [4.983249, 0.0, 0.027118], [12.28241, 1.5035, 0.027118], [12.918341, 0.0, 4.492589], [5.61918, 1.5035, 4.492589], [14.556231, 0.0, 1.740087], [7.25707, 1.5035, 1.740087], [3.345359, 0.0, 2.77962], [10.64452, 1.5035, 2.77962]]}, "structure_after_relaxing_A": {"symbols": ["O", "O", "O", "O", "O", "O", "O", "O", "O", "O", "O", "O", "Al", "Al", "Al", "Al", "Al", "Ga", "Al", "Ga"], "cell": [[14.598322, 0.0, 0.0], [0.0, 3.007, 0.0], [3.406111, 0.0, 4.515587]], "positions": [[3.259738, -0.0, 1.01648], [10.627415, 1.5035, 0.944037], [13.019596, 0.0, 0.917111], [5.612834, 1.5035, 0.965994], [8.207339, 0.0, 1.146687], [15.421788, 1.5035, 1.209119], [9.797094, -0.0, 3.3689], [2.582644, 1.5035, 3.306468], [4.984837, -0.0, 3.598476], [12.391599, 1.5035, 3.549593], [14.744694, 0.0, 3.499107], [7.377017, 1.5035, 3.57155], [4.926134, -0.0, 0.033638], [12.319213, 1.5035, -0.013476], [13.078299, 0.0, 4.48195], [5.685219, 1.5035, 4.529064], [14.609784, 0.0, 1.700887], [7.295832, 1.5035, 1.701969], [3.394649, 0.0, 2.8147], [10.7086, 1.5035, 2.813618]]}}], "superlattice": {"thicknesses_A": {"β-Al₁.₅Ga₀.₅O₃": 13.5, "β-Ga₂O₃": 14.2}, "atoms_held": [1, 4, 7, 10, 13, 16, 19, 22, 25, 28, 31, 34, 37, 40, 43, 46, 49, 52, 55, 58, 61, 64, 67, 70, 73, 76, 79, 82, 85, 88, 91, 94, 97, 100, 103, 106, 109, 112, 115, 118], "structure_before_relaxing_A": {"symbols": ["O", "O", "O", "O", "O", "O", "O", "O", "O", "O", "O", "O", "O", "O", "O", "O", "O", "O", "O", "O", "O", "O", "O", "O", "O", "O", "O", "O", "O", "O", "O", "O", "O", "O", "O", "O", "Al", "Al", "Al", "Al", "Al", "Al", "Al", "Al", "Al", "Al", "Al", "Al", "Al", "Al", "Al", "Ga", "Ga", "Ga", "Al", "Al", "Al", "Ga", "Ga", "Ga", "O", "O", "O", "O", "O", "O", "O", "O", "O", "O", "O", "O", "O", "O", "O", "O", "O", "O", "O", "O", "O", "O", "O", "O", "O", "O", "O", "O", "O", "O", "O", "O", "O", "O", "O", "O", "Ga", "Ga", "Ga", "Ga", "Ga", "Ga", "Ga", "Ga", "Ga", "Ga", "Ga", "Ga", "Ga", "Ga", "Ga", "Ga", "Ga", "Ga", "Ga", "Ga", "Ga", "Ga", "Ga", "Ga"], "cell": [[14.598322, 0.0, 0.0], [0.0, 3.007, 0.0], [5.814452, 0.0, 27.728475]], "positions": [[3.259738, 0.0, 1.01648], [6.665849, 0.0, 5.532067], [10.07196, 0.0, 10.047654], [10.627415, 1.5035, 0.944037], [14.033526, 1.5035, 5.459624], [2.841315, 1.5035, 9.975211], [13.019596, 0.0, 0.917111], [1.827385, 0.0, 5.432698], [5.233496, 0.0, 9.948285], [5.612834, 1.5035, 0.965994], [9.018945, 1.5035, 5.481581], [12.425056, 1.5035, 9.997168], [8.207339, 0.0, 1.146687], [11.61345, 0.0, 5.662274], [15.019561, 0.0, 10.177861], [0.823466, 1.5035, 1.209119], [4.229577, 1.5035, 5.724706], [7.635688, 1.5035, 10.240293], [9.797094, 0.0, 3.3689], [13.203205, 0.0, 7.884487], [16.609316, 0.0, 12.400074], [2.582644, 1.5035, 3.306468], [5.988755, 1.5035, 7.822055], [9.394866, 1.5035, 12.337642], [4.984837, 0.0, 3.598476], [8.390948, 0.0, 8.114063], [11.797059, 0.0, 12.62965], [12.391599, 1.5035, 3.549593], [15.79771, 1.5035, 8.06518], [4.605499, 1.5035, 12.580767], [14.744694, 0.0, 3.499107], [3.552483, 0.0, 8.014694], [6.958594, 0.0, 12.530281], [7.377017, 1.5035, 3.57155], [10.783128, 1.5035, 8.087137], [14.189239, 1.5035, 12.602724], [4.926134, 0.0, 0.033638], [8.332245, 0.0, 4.549225], [11.738356, 0.0, 9.064812], [18.133665, 1.5035, 27.714999], [1.127002, 1.5035, 4.502111], [4.533113, 1.5035, 9.017698], [13.078299, 0.0, 4.48195], [16.48441, 0.0, 8.997537], [5.292199, 0.0, 13.513124], [5.685219, 1.5035, 4.529064], [9.09133, 1.5035, 9.044651], [12.497441, 1.5035, 13.560238], [14.609784, 0.0, 1.700887], [3.417573, 0.0, 6.216474], [6.823684, 0.0, 10.732061], [7.295832, 1.5035, 1.701969], [10.701943, 1.5035, 6.217556], [14.108054, 1.5035, 10.733143], [3.394649, 0.0, 2.8147], [6.80076, 0.0, 7.330287], [10.206871, 0.0, 11.845874], [10.7086, 1.5035, 2.813618], [14.114711, 1.5035, 7.329205], [2.9225, 1.5035, 11.844792], [13.478512, 0.0, 14.568057], [16.876659, 0.0, 19.295295], [5.676484, 0.0, 24.022533], [6.179351, 1.5035, 14.568057], [9.577498, 1.5035, 19.295295], [12.975645, 1.5035, 24.022533], [8.555573, 0.0, 14.595219], [11.95372, 0.0, 19.322457], [15.351867, 0.0, 24.049695], [15.854734, 1.5035, 14.595219], [4.654559, 1.5035, 19.322457], [8.052706, 1.5035, 24.049695], [3.759066, 0.0, 14.796104], [7.157213, 0.0, 19.523342], [10.55536, 0.0, 24.25058], [11.058227, 1.5035, 14.796104], [14.456374, 1.5035, 19.523342], [17.854521, 1.5035, 24.25058], [5.477425, 0.0, 17.024656], [8.875572, 0.0, 21.751894], [12.273719, 0.0, 26.479132], [12.776586, 1.5035, 17.024656], [16.174733, 1.5035, 21.751894], [19.57288, 1.5035, 26.479132], [15.27924, 0.0, 17.225541], [18.677387, 0.0, 21.952779], [7.477212, 0.0, 26.680017], [7.980079, 1.5035, 17.225541], [11.378226, 1.5035, 21.952779], [14.776373, 1.5035, 26.680017], [10.356301, 0.0, 17.252703], [13.754448, 0.0, 21.979941], [17.152595, 0.0, 26.707179], [17.655462, 1.5035, 17.252703], [6.455287, 1.5035, 21.979941], [9.853434, 1.5035, 26.707179], [15.216522, 0.0, 13.557948], [4.016347, 0.0, 18.285186], [7.414494, 0.0, 23.012424], [7.917361, 1.5035, 13.557948], [11.315508, 1.5035, 18.285186], [14.713655, 1.5035, 23.012424], [8.618291, 0.0, 18.262812], [12.016438, 0.0, 22.99005], [15.414585, 0.0, 27.717288], [15.917452, 1.5035, 18.262812], [19.315599, 1.5035, 22.99005], [8.115424, 1.5035, 27.717288], [10.200988, 0.0, 15.395471], [13.599135, 0.0, 20.122709], [16.997282, 0.0, 24.849947], [17.500149, 1.5035, 15.395471], [6.299974, 1.5035, 20.122709], [9.698121, 1.5035, 24.849947], [13.633824, 0.0, 16.425289], [17.031971, 0.0, 21.152527], [5.831796, 0.0, 25.879765], [6.334663, 1.5035, 16.425289], [9.73281, 1.5035, 21.152527], [13.130957, 1.5035, 25.879765]]}, "structure_after_relaxing_A": {"symbols": ["O", "O", "O", "O", "O", "O", "O", "O", "O", "O", "O", "O", "O", "O", "O", "O", "O", "O", "O", "O", "O", "O", "O", "O", "O", "O", "O", "O", "O", "O", "O", "O", "O", "O", "O", "O", "Al", "Al", "Al", "Al", "Al", "Al", "Al", "Al", "Al", "Al", "Al", "Al", "Al", "Al", "Al", "Ga", "Ga", "Ga", "Al", "Al", "Al", "Ga", "Ga", "Ga", "O", "O", "O", "O", "O", "O", "O", "O", "O", "O", "O", "O", "O", "O", "O", "O", "O", "O", "O", "O", "O", "O", "O", "O", "O", "O", "O", "O", "O", "O", "O", "O", "O", "O", "O", "O", "Ga", "Ga", "Ga", "Ga", "Ga", "Ga", "Ga", "Ga", "Ga", "Ga", "Ga", "Ga", "Ga", "Ga", "Ga", "Ga", "Ga", "Ga", "Ga", "Ga", "Ga", "Ga", "Ga", "Ga"], "cell": [[14.598322, 0.0, 0.0], [0.0, 3.007, 0.0], [5.814452, 0.0, 27.728475]], "positions": [[3.317683, 0.0, 1.005067], [6.665849, 0.0, 5.532067], [10.073113, 0.0, 10.04718], [10.650037, 1.5035, 0.948104], [14.033526, 1.5035, 5.459624], [2.846689, 1.5035, 9.968252], [13.007277, -0.0, 0.913605], [1.827385, 0.0, 5.432698], [5.228758, -0.0, 9.950378], [5.623062, 1.5035, 0.918675], [9.018945, 1.5035, 5.481581], [12.425644, 1.5035, 9.996148], [8.156681, -0.0, 1.161371], [11.61345, 0.0, 5.662274], [15.023601, -0.0, 10.180085], [0.780091, 1.5035, 1.198734], [4.229577, 1.5035, 5.724706], [7.635904, 1.5035, 10.255068], [9.793054, 0.0, 3.366676], [13.203205, 0.0, 7.884487], [16.659973, 0.0, 12.38539], [2.582428, 1.5035, 3.291694], [5.988755, 1.5035, 7.822055], [9.438241, 1.5035, 12.348027], [4.989575, 0.0, 3.596383], [8.390948, 0.0, 8.114063], [11.809377, 0.0, 12.633156], [12.391011, 1.5035, 3.550613], [15.79771, 1.5035, 8.06518], [4.595271, 1.5035, 12.628086], [14.743541, -0.0, 3.499581], [3.552483, 0.0, 8.014694], [6.90065, -0.0, 12.541694], [7.371643, 1.5035, 3.578509], [10.783128, 1.5035, 8.087137], [14.166618, 1.5035, 12.598657], [4.96727, 0.0, -0.028941], [8.332245, 0.0, 4.549225], [11.739561, 0.0, 9.064324], [18.134987, 1.5035, 27.706636], [1.127002, 1.5035, 4.502111], [4.53122, 1.5035, 9.013833], [13.077094, -0.0, 4.482437], [16.48441, 0.0, 8.997537], [5.251062, -0.0, 13.575702], [5.687113, 1.5035, 4.532928], [9.09133, 1.5035, 9.044651], [12.49612, 1.5035, 13.5686], [14.581738, -0.0, 1.702651], [3.417573, 0.0, 6.216474], [6.814819, -0.0, 10.742501], [7.26424, 1.5035, 1.713325], [10.701943, 1.5035, 6.217556], [14.109435, 1.5035, 10.735613], [3.403514, 0.0, 2.80426], [6.80076, 0.0, 7.330287], [10.234916, 0.0, 11.84411], [10.707219, 1.5035, 2.811148], [14.114711, 1.5035, 7.329205], [2.954092, 1.5035, 11.833436], [13.426525, -0.0, 14.579616], [16.876659, 0.0, 19.295295], [5.67528, -0.0, 24.026051], [6.162645, 1.5035, 14.563724], [9.577498, 1.5035, 19.295295], [12.969177, 1.5035, 24.031679], [8.569939, 0.0, 14.592263], [11.95372, 0.0, 19.322457], [15.356275, 0.0, 24.046556], [15.853816, 1.5035, 14.637098], [4.654559, 1.5035, 19.322457], [8.05076, 1.5035, 24.051838], [3.814121, 0.0, 14.778977], [7.157213, 0.0, 19.523342], [10.550852, -0.0, 24.249404], [11.101372, 1.5035, 14.804516], [14.456374, 1.5035, 19.523342], [17.853005, 1.5035, 24.236274], [5.481932, 0.0, 17.025832], [8.875572, 0.0, 21.751894], [12.218663, -0.0, 26.496259], [12.778101, 1.5035, 17.038962], [16.174733, 1.5035, 21.751894], [19.529735, 1.5035, 26.47072], [15.274832, -0.0, 17.22868], [18.677387, 0.0, 21.952779], [7.462846, -0.0, 26.682973], [7.982024, 1.5035, 17.223399], [11.378226, 1.5035, 21.952779], [14.77729, 1.5035, 26.638138], [10.357504, 0.0, 17.249185], [13.754448, 0.0, 21.979941], [17.204582, 0.0, 26.69562], [17.661929, 1.5035, 17.243558], [6.455287, 1.5035, 21.979941], [9.87014, 1.5035, 26.711512], [15.174545, -0.0, 13.621113], [4.016347, 0.0, 18.285186], [7.413341, -0.0, 23.013475], [7.914607, 1.5035, 13.564008], [11.315508, 1.5035, 18.285186], [14.714371, 1.5035, 23.016625], [8.619443, 0.0, 18.261762], [12.016438, 0.0, 22.99005], [15.456562, 0.0, 27.654123], [15.916736, 1.5035, 18.258611], [19.315599, 1.5035, 22.99005], [8.118178, 1.5035, 27.711228], [10.228592, 0.0, 15.389768], [13.599135, 0.0, 20.122709], [17.004408, 0.0, 24.840123], [17.537714, 1.5035, 15.380597], [6.299974, 1.5035, 20.122709], [9.695807, 1.5035, 24.849352], [13.626698, -0.0, 16.435114], [17.031971, 0.0, 21.152527], [5.804192, -0.0, 25.885469], [6.336978, 1.5035, 16.425885], [9.73281, 1.5035, 21.152527], [13.093393, 1.5035, 25.894639]]}}, "run_times": ["r²SCAN relaxation of a strained layer in the DFT code, 2 runs (20 atoms): 23 to 33 s each on 16 vCPUs (AMD EPYC, Intel Xeon).", "r²SCAN bands and permittivity of a strained layer in the DFT code, 2 runs (20 atoms): 30 to 75 s each on 16 vCPUs (AMD EPYC).", "r²SCAN, HSE06, dielectric-dependent hybrid and spin–orbit levels of a strained layer in the DFT code, 2 runs (20 atoms): 27 to 82 s each on 16 vCPUs (AMD EPYC, Intel Xeon).", "r²SCAN relaxation of the superlattice (120 atoms): 58 s on 16 vCPUs (Intel Xeon)."]}